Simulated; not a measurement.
{"formula": "SrHfSi2O7", "space_group": "C2", "property": "orbital make-up of the electronic states", "method": {"name": "r²SCAN, with Löwdin's projections of the states", "program": "our DFT code", "known_error": "In our tests on 61 crystals, our DFT code and VASP agreed within 0.05 eV on a centre and 1 point on a share nine times in ten, but another choice of orbitals often changes a share by 10 to 60% of itself, and typically moves a centre by 0.1 eV, or by 0.3 for an early metal's d and 0.7 for a metal's p."}, "notes": ["Our DFT code projects the states on free atoms' orbitals, made orthogonal by Löwdin's method, and our own script averages over energy, so counts and shares are approximate.", "A shell's centre is the mean energy of the middle 80% of its filled states, over all its element's atoms, and its marks are the means around their 10% and 90% points. Its count includes its share of the bonds, so a formally empty shell has one too.", "What a shell has below the lowest energy that is counted, as in the 2s bands of N, O and F, is left out, so its count can be short.", "Energies are from the valence-band top, and states are counted down to −12 eV. A shell may have gaps between its marks, so its centre is a mean and needn't be a level. Weight in a distant band can pull a mark far out, and the centre too.", "The shares of the highest filled and the lowest empty state are means over any states that are degenerate with them. Those within 0.3 eV can differ, since a flatter band nearby can outweigh that state.", "The rest of the states lies in shells that aren't named, such as most elements' outer s, or in no orbital, as between the atoms. At the lowest empty state it is so large that the named shells are a poor description. Most metals' empty p shells aren't projected on, so their neighbours' counts and shares take in part of that weight.", "The empty d shell of Sr is projected on for the shares, and not for the counts.", "The d shell of Sr is wide enough to take in part of the neighbours' states, so its weight in the filled states can be too high.", "These states are calculated without spin–orbit coupling, which would split Hf 5d.", "The remaining notes are on the crystal's structure and ground state.", "The gap in r²SCAN is typically 20 to 30% too narrow, by our tests."], "values": {"filled_shells": {"Hf 5d": {"electrons_per_atom": 1.7, "centre_eV": -3.23, "lower_mark_eV": -5.3, "upper_mark_eV": -1.2}, "Si 3p": {"electrons_per_atom": 0.9, "centre_eV": -4.0, "lower_mark_eV": -5.9, "upper_mark_eV": -1.9}, "O 2p": {"electrons_per_atom": 5.1, "centre_eV": -2.32, "lower_mark_eV": -5.2, "upper_mark_eV": -0.4}}, "shares_within_0.3_eV_of_the_valence_band_top_percent": {"O 2p": 96, "Sr 4d": 1, "Hf 5d": 1, "Si 3p": 1, "the rest": 2}, "shares_within_0.3_eV_of_the_conduction_band_bottom_percent": {"Hf 5d": 62, "O 2p": 9, "Sr 4d": 8, "Si 3p": 3, "the rest": 18}, "shares_of_the_highest_filled_state_percent": {"O 2p": 98, "Si 3p": 1, "the rest": 1}, "shares_of_the_lowest_empty_state_percent": {"Hf 5d": 9, "Si 3p": 3, "Sr 4d": 2, "O 2p": 2, "the rest": 84}}, "structure": {"cell": {"a": 7.023, "b": 8.707, "c": 4.674, "beta": 100.18}, "sites": [["Sr", "2a", 0, 0, 0], ["Hf", "2a", 0, 0.5993, 0], ["Si", "4c", 0.2095, 0.2749, 0.4256], ["O", "2b", 0, 0.2101, 0.5], ["O", "4c", 0.1361, 0.7794, 0.276], ["O", "4c", 0.1737, 0.436, 0.2461], ["O", "4c", 0.2218, 0.6428, 0.7806]], "relaxed_in": "r²SCAN", "starting_structure": "a calculated one from the Open Quantum Materials Database"}, "ground_state": {"method": "r²SCAN", "program": "our DFT code", "energy_above_hull_meV_per_atom": 26, "magnetic_order": "none"}, "notes_on_the_results": {"notes": ["The remaining notes are on the crystal's structure and ground state.", "The crystal lies 26 meV per atom above another structure of this formula, one from OQMD in space group P2_1/c."]}, "run_times": {"this_property": ["Our DFT code, r²SCAN single point with density of states, 2 runs (11 atoms, 150 k-points, 1,200-point k-mesh for the density of states): 29 to 31 s each on 16 vCPUs (AMD EPYC).", "Of these, the runs added for the analysis of the shells (methods run: r²SCAN) used 8.3 vCPU-minutes.", "Of these, the runs added for the analysis of the band edges (methods run: r²SCAN) used 7.7 vCPU-minutes.", "A calculation may also rest on runs that weren't added for it."]}}